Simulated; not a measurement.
{"formula": "Y3IrSi2", "space_group": "Pnma", "property": "Bader charges", "method": {"name": "r²SCAN, with Bader's analysis of the density", "program": "our DFT code", "known_error": "In our tests on over 100 crystals, our DFT code's and VASP's mean charges of an element differed by 0.01 e in the median, and by about 0.3 e at most, in perchlorates, where our DFT code's match a calculation with all the electrons."}, "notes": ["Sites are numbered by element in the order of the structure's list, and are given only where an element's atoms differ by 0.05 e or more.", "A Bader charge is not an oxidation state: in a salt it's usually smaller, and in an alloy it also counts how the atoms share the space.", "Our own script averages the atoms' charges, and gives any maximum of the density on a bond between two like atoms of a non-metal or metalloid to those atoms.", "Electrons between the atoms, as in an electride, count as an atom's unless the density has a maximum there.", "The values leave out spin–orbit coupling."], "caution": "The crystal's structure or ground state is in some doubt; see the notes after the results.", "values": {"mean_charges_e": {"Y": 1.61, "Ir": -2.13, "Si": -1.35}, "charges_of_unlike_sites_e": {"Si1": -1.69, "Si2": -1.02}, "mean_basin_volumes_Å3": {"Y": 17.0, "Ir": 28.0, "Si": 28.7}}, "structure": {"cell": {"a": 11.496, "b": 4.167, "c": 11.387}, "sites": [["Y", "4c", 0.06, 0.25, 0.1225], ["Y", "4c", 0.2122, 0.25, 0.8022], ["Y", "4c", 0.3822, 0.25, 0.0571], ["Ir", "4c", 0.1288, 0.25, 0.3631], ["Si", "4c", 0.3033, 0.25, 0.4929], ["Si", "4c", 0.477, 0.25, 0.8115]], "relaxed_in": "r²SCAN", "starting_structure": "a calculated one from the Alexandria database"}, "ground_state": {"method": "r²SCAN", "program": "our DFT code", "energy_above_hull_meV_per_atom": 35, "magnetic_order": "ferromagnetic", "kind_of_order_is_decided_in_this_method": false}, "notes_on_the_results": {"notes": ["The remaining notes are on the crystal's structure and ground state.", "The magnetic order is undecided, since a rougher run with opposed spins, which are slight within the atomic spheres, ended near or below parallel spins and wasn't followed up. DFT often gives a metal weak moments that the real one lacks, so this one's may not be real."]}, "run_times": {"this_property": ["Our DFT code, r²SCAN single point with Bader charges (24 atoms, 162 k-points, spin-polarised): 60 s on 16 vCPUs (AMD EPYC)."]}}